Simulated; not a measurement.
{"formula": "CsCoMnCl6", "space_group": "C2", "property": "refractive index and optical absorption", "method": {"name": "r²SCAN+U+rVV10 by independent particles, moved to HSE06's gap, without excitons, local fields, phonons or spin–orbit coupling", "program": "dft", "known_error": "We have no test on magnets, and in our tests on 54 other crystals with direct gaps over 1.2 eV, it missed the refractive index measured below the gap by 3% on average."}, "notes": ["The onsets share the error of HSE06's gap. In our tests on 44 magnetic insulators of 3d metals, HSE06 missed the measured gap, mostly an edge of absorption, by 0.7 eV on average, and was usually too wide.", "The remaining notes are on the crystal's structure and ground state.", "In our tests on five chlorides and bromides, the gap in r²SCAN with a U was up to 1.5 eV too narrow.", "r²SCAN+U+rVV10 can choose the wrong magnetic order, or give one to a crystal that really has none."], "caution": "Some of these results are doubtful; see the notes after them.", "structure": {"cell": {"a": 6.145, "b": 11.09, "c": 7.783, "beta": 92.09}, "sites": [["Cs", "2a", 0, 0, 0], ["Co", "2b", 0, 0.3426, 0.5], ["Mn", "2b", 0, 0.6662, 0.5], ["Cl", "4c", 0.1354, 0.4976, 0.3214], ["Cl", "4c", 0.308, 0.6807, 0.672], ["Cl", "4c", 0.1843, 0.808, 0.3142]], "relaxed_in": "r²SCAN+U+rVV10 (U = 2.3 eV on Co and 1.7 eV on Mn)", "starting_structure": "a calculated one from the Alexandria database"}, "values": {"refractive_index_at_long_wavelengths": 1.84, "electronic_permittivity": 3.38, "refractive_index_at_589_nm": 2.15, "refractive_index_at_589_nm_by_polarisation": {"at 16° from c": 1.89, "at 18° from a": 2.19, "along b": 2.34}, "birefringence_at_long_wavelengths": 0.162, "birefringence_at_589_nm": 0.446, "abbe_number": null, "onset_of_direct_absorption_at_1_per_μm_eV": 1.67, "onset_above_band_gap_eV": 0.01, "onset_of_direct_absorption_at_10_per_μm_eV": 2.33, "direct_absorption_at_589_nm_per_μm": 1.4, "efficiency_of_an_ideal_solar_cell_0.5_μm_thick_by_direct_absorption_percent": 21.4}, "ground_state": {"method": "r²SCAN+U+rVV10", "program": "dft", "energy_above_hull_meV_per_atom": 63, "magnetic_order": "antiferromagnetic", "kind_of_order_is_decided_in_this_method": false}, "notes_on_the_results": {"notes": ["Every transition is moved up by 1.00 eV, which makes the least direct gap 1.66 eV, as in HSE06. That is also its band gap.", "The transition across r²SCAN+U+rVV10's least direct gap is weak: its Kane energy 2|p|²/m is 0.02 eV, as a mean over polarisations. No transition at that point up to 3.0 eV higher has a mean Kane energy of 1 eV.", "Some polarisation reaches 1 per μm at 1.66 eV, but from 1.88 to 2.07 eV none does, and only at 2.15 eV do they all. The first polarisation lies at 6° from a and the last along c, 82° apart. In between, the strongest absorption falls back to 0.00 per μm, at 1.98 eV.", "Up to 9 eV, the mean ε₂, smoothed by 0.1 eV, has 5 peaks, of which the lowest in energy and the most prominent are 1.1 at 2.3 eV, 1.7 at 2.7 eV, 1.7 at 6.4 eV and 1.6 at 8.2 eV.", "Light of 589 nm lies above the direct gap, so the index there is the real part of a complex one, which we haven't tested and which can change fast with the wavelength. The mean index rises by 0.1995 from 656 to 486 nm, for an Abbe number of 5.8, which doesn't count, since the crystal absorbs at or near those wavelengths.", "Sunlight (AM1.5G) offers 23.7 mA/cm² above the band gap of 1.66 eV, of which a film 500 nm thick on a mirror, with no reflection at its front, absorbs 17.2. With only the radiative loss of a perfect absorber with that gap, a film's efficiency would be 21.4%. That is as uncertain as the absorption near the edge.", "The shift exceeds the gap that it corrects, so the strength of the absorption near the edge is uncertain. Where that absorption is strong, the index is uncertain too, even at long wavelengths. In a magnet one shift for all transitions is crude, and those within an ion's own shell, which colour many such crystals, are missing.", "A weaker band lies below the main absorption, and the onset at 1 per μm may be either's.", "The remaining notes are on the crystal's structure and ground state.", "The crystal's relaxation moved far from the starting structure.", "The magnetic order is undecided, since the lowest states are too close to rank with confidence.", "The gap depends on the order: in r²SCAN+U+rVV10 and on the same k-points, another state, with a net moment of 1.0 μB per formula unit, has a gap that is 0.05 eV narrower."]}, "run_times": {"this_property": ["HSE06 single point with band energies (18 atoms, 18 k-points, bands at 4 k-points, spin-polarised): 93 s on 16 vCPUs (Intel Xeon).", "r²SCAN+U+rVV10 single point with independent-particle optics (18 atoms, 80 k-points, 20-point k-mesh for the optics, 197 bands, k·p interpolation between the k-points, spin-polarised): 2.7 min on 16 vCPUs (Intel Xeon).", "r²SCAN+U+rVV10 single point with independent-particle optics (18 atoms, 80 k-points, 1 k-point for the optics, 49 empty bands, spin-polarised): 2.6 min on 16 vCPUs (Intel Xeon).", "Together these used 1.8 vCPU-hours."]}}